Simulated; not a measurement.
{"formula": "C10H14CdN4O4", "space_group": "P-1", "property": "effective masses", "method": {"name": "r²SCAN+rVV10 without spin–orbit coupling or phonons, as the bare bands' conductivity masses, averaged over each edge's carriers at 300 K", "program": "The DFT code and BoltzTraP2 26.3.1"}, "notes": ["A carrier's mass is the harmonic mean over directions.", "The distance to the next band is the least at one k-point, among the states within 0.1 eV of the edge.", "Values are capped at 50 mₑ. A heavier mass is only rough, and the interpolation's noise can make it far too light.", "Coordinates of k are in the reciprocal axes of the conventional cell.", "The remaining notes are on the crystal's structure and ground state.", "The gap in r²SCAN+rVV10 is typically 20 to 30% too narrow, by our tests."], "caution": "Some of these results are doubtful; see the notes after them.", "structure": {"cell": {"a": 5.13, "b": 7.584, "c": 8.948, "alpha": 67.68, "beta": 89.49, "gamma": 73.84}, "sites": [["Cd", "1a", 0, 0, 0], ["C", "2i", -0.0058, 0.6474, 0.6953], ["C", "2i", 0.0896, 0.7784, 0.7394], ["C", "2i", 0.2041, 0.3964, 0.2026], ["C", "2i", 0.4417, 0.7821, 0.3828], ["C", "2i", 0.4262, 0.1933, 0.7724], ["O", "2i", 0.1981, 0.1615, 0.7783], ["O", "2i", 0.4507, 0.7899, 0.1129], ["N", "2i", 0.041, 0.1883, 0.1397], ["N", "2i", 0.2195, 0.2948, 0.1069], ["H", "2i", 0.058, 0.5924, 0.6022], ["H", "2i", 0.2404, 0.8531, 0.6898], ["H", "2i", 0.2346, 0.7749, 0.3703], ["H", "2i", 0.328, 0.4944, 0.19], ["H", "2i", 0.3488, 0.2807, 0.0192], ["H", "2i", 0.4406, 0.9055, 0.4175], ["H", "2i", 0.4333, 0.354, 0.5199]], "relaxed_in": "r²SCAN+rVV10", "starting_structure": "a measured one from the Crystallography Open Database"}, "values": {"electron_mass_mₑ": 4.5, "electron_masses_by_direction_mₑ": {"at 4° from a": 2.3, "at 17° from b": 5.7, "at 7° from the normal to the ab plane": 20}, "electron_density_of_states_mass_mₑ": 6.7, "effective_density_of_conduction_states_at_300_K_per_cm3": 4.4e+20, "conduction_bottom_at": "zone-boundary point k = (0, 0.5, 0)", "distance_to_the_next_conduction_band_eV": 0.14, "hole_mass_mₑ": 4.9, "hole_masses_by_direction_mₑ": {"along a": 1.6, "at 3° from the normal to the ac plane": "over 50", "at 3° from c": "over 50"}, "hole_density_of_states_mass_mₑ": 10, "effective_density_of_valence_states_at_300_K_per_cm3": 8.1e+20, "valence_top_at": "zone-boundary point k = (0.5, 0.5, 0)", "distance_to_the_next_valence_band_eV": 0.17}, "ground_state": {"method": "r²SCAN+rVV10", "program": "dft", "energy_above_hull_meV_per_atom": 172, "magnetic_order": "none"}, "notes_on_the_results": {"notes": ["Holes, whose edge lies at the zone-boundary point k = (0.5, 0.5, 0): 1.63 mₑ along a, 290 at 3° from the normal to the ac plane and 370 at 3° from c, with a harmonic mean of 4.85. Their density-of-states mass, with all bands and valleys, is 10.1 mₑ. At the edge's own wavevector, the next band lies 0.28 eV lower. Among the states within 0.1 eV of the edge, that vertical distance falls to about 0.17 eV.", "HSE06 puts the valence top at Γ, so the holes' masses may differ from these.", "The remaining notes are on the crystal's structure and ground state.", "Its volume ends 8% smaller than in the measured structure from which it began. The calculation leaves out thermal and zero-point expansion."], "on_the_method": {"known_error": "We have no test on bands as narrow as its electrons' and holes', whose masses depend strongly on the functional, and whose real carriers often hop as small polarons."}}, "run_times": {"this_property": ["r²SCAN+rVV10 single point with band energies, 4 runs (33 atoms, 36 k-points): from 15 s (bands at 100 k-points) to 21 s (bands at 320 k-points) on 16 vCPUs (AMD EPYC), summing to 71 s.", "BoltzTraP2, band interpolation and Boltzmann transport (33 atoms, 7 bands, 361 irreducible k-points): 4 s on 4 vCPUs (Intel Xeon).", "Together these used 19 vCPU-minutes."]}}